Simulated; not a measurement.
{"formula": "Ga2GeTe", "space_group": "I-42d", "property": "Bader charges", "method": {"name": "r²SCAN+rVV10, with Bader's analysis of the density", "program": "our DFT code", "known_error": "In our tests on over 100 crystals, our DFT code's and VASP's mean charges of an element differed by 0.01 e in the median, and by about 0.3 e at most, in perchlorates, where our DFT code's match a calculation with all the electrons."}, "notes": ["A Bader charge is not an oxidation state: in a salt it's usually smaller, and in an alloy it also counts how the atoms share the space.", "Our own script averages the atoms' charges, and gives any maximum of the density on a bond between two like atoms of a non-metal or metalloid to those atoms.", "The values leave out spin–orbit coupling.", "The remaining notes are on the crystal's structure and ground state.", "Without spin–orbit coupling, a narrow gap in r²SCAN+rVV10 of a compound of Sb, Te, Hg or Tl can be too wide as well as too narrow.", "With spin–orbit coupling a gap in r²SCAN+rVV10 is usually too narrow, so it needn't be nearer the real one than the gap without."], "structure": {"cell": {"a": 5.934, "c": 11.883}, "sites": [["Ga", "8d", 0.2056, 0.25, 0.125], ["Ge", "4a", 0, 0, 0], ["Te", "4b", 0, 0, 0.5]], "relaxed_in": "r²SCAN+rVV10", "starting_structure": "a calculated one from the Alexandria database"}, "values": {"mean_charges_e": {"Ga": 0.48, "Ge": -0.38, "Te": -0.57}, "mean_basin_volumes_Å3": {"Ga": 19.7, "Ge": 26.6, "Te": 38.6}}, "ground_state": {"method": "r²SCAN+rVV10", "program": "our DFT code", "energy_above_hull_meV_per_atom": 0, "magnetic_order": "none"}, "run_times": {"this_property": ["Our DFT code, r²SCAN+rVV10 single point with Bader charges (8 atoms, 200 k-points): 39 s on 4 vCPUs (Intel Xeon)."]}}